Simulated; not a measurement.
{"formula": "SiI4", "space_group": "Pa-3", "property": "relaxed structure and ground state", "method": {"name": "r²SCAN", "program": "VASP 6.6.1", "in_general": "The crystal is relaxed with density functional theory in VASP, a plane-wave PAW code, using r²SCAN, a meta-GGA functional, with spin. DFT starts from a learned potential's guess (PET-MAD or PET-OMat) where that lies near the starting structure, and from the starting structure too where the guess goes far. A few collinear magnetic orders are tried wherever a moment survives, and the relaxation keeps the starting symmetry unless such an order lowers it. All this is at 0 K, for perfectly ordered crystals, without zero-point energy, spin–orbit coupling, a Hubbard U or long-range dispersion forces. VASP gives the energies, forces and stresses, and our own optimiser moves the atoms and the cell, with the stress corrected for the finite cutoff.", "caveats": ["Spin–orbit coupling, which is left out, may narrow this gap. In our tests on 207 iodides, pooled over methods from PBE and r²SCAN to hybrids and G₀W₀, it took 0.2 eV off the gap in the median, and up to 0.5."]}, "structure": {"cell": {"a": 12.305}, "sites": [["Si", "8c", 0.1317, 0.1317, 0.1317], ["I", "8c", 0.246, 0.246, 0.246], ["I", "24d", 0.0102, 0.2464, 0.0242]], "relaxed_in": "r²SCAN", "starting_structure": "a measured one from the Crystallography Open Database", "before_relaxation": {"space_group": "Pa-3", "cell": {"a": 11.98}, "sites": [["Si", "8c", 0.1307, 0.1307, 0.1307], ["I", "8c", 0.2471, 0.2471, 0.2471], ["I", "24d", 0.0081, 0.248, 0.02]]}}, "values": {"volume_Å3_per_atom": 46.58, "density_g_per_cm3": 3.82, "formation_energy_eV_per_atom": -0.432, "cohesive_energy_eV_per_atom": 2.36, "band_gap_eV": 3.24, "least_direct_gap_eV": 3.24, "magnetic_order": "none"}, "measured": ["Measured at an unlisted temperature: a = 11.980 Å (Monatshefte für Chemie 131, 813, 2000; COD 1525681). The relaxed volume is 8.4% larger. In the measured cell, the relaxed fractional coordinates put every atom within 0.06 Å of its measured place."], "notes_on_the_results": {"notes": ["Relaxed SiI₄: space group Pa-3, 40 atoms in the primitive cell, 46.58 Å³ per atom, 3.82 g/cm³", "Neighbours: Si has 4 I at 2.44 Å [SiI₄ tetrahedron]. I1 has 1 Si at 2.44 Å. I2 has 1 Si at 2.44 Å.", "The strongest bonds, judged by their lengths, form separate SiI₄ groups, and the shortest contact between those is I–I at 4.31 Å.", "Formation energy: −0.432 eV per atom, from Si (space group Fd-3m) and solid I₂ (space group Cmce).", "Cohesive energy: 2.36 eV per atom, from free atoms. The elements' own are Si 4.67, I 1.25. These all leave out spin–orbit coupling, which usually lowers a free atom's energy more than a bound one's, and so would probably lower the crystal's cohesive energy by up to about 0.26 eV per atom.", "Magnetism: no moments survive from a start with parallel spins.", "Band gap (r²SCAN): 3.24 eV, direct, at Γ. Spin–orbit coupling, which is left out, may narrow this gap. In our tests on 207 iodides, pooled over methods from PBE and r²SCAN to hybrids and G₀W₀, it took 0.2 eV off the gap in the median, and up to 0.5."]}, "run_times": {"this_calculation": ["VASP, r²SCAN single point (40 atoms, 4 k-points, spin-polarised, light settings): 14 min on 4 vCPUs (AMD EPYC).", "The learned potential PET-OMat, finite-difference Hessian to precondition DFT's relaxation, 2 runs (40 atoms): 9 to 11 s each on 4 vCPUs.", "VASP, r²SCAN relaxation, 2 runs (40 atoms): 17 min (4 k-points, 4 steps) and 27 min (3×3×3 k-mesh, 3 steps) on 16 vCPUs.", "VASP, r²SCAN single point with band energies (40 atoms, 2×2×2 k-mesh, bands at 8 k-points): 8.9 min on 16 vCPUs (AMD EPYC).", "Together these used 15 vCPU-hours."]}}